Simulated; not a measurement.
{"formula": "MnCuAu4", "space_group": "C2/m", "property": "magnetic ground state among collinear orders", "method": {"name": "r²SCAN", "program": "dft", "known_error": "On metals of V to Ni other than oxides and halides in our tests, it told rightly whether a magnet has a net moment or is an antiferromagnet in 82 of 96, made strong magnets' net moments 14% too large on average, and gave moments to 13 of 22 that have no magnetic order. Its competing phases and elements may have used any of our builds. Put on one zero, their energies agreed within 0.13 meV per atom in nine of ten, but about one magnetic run in fifty ended in another state."}, "notes": ["The moments are spins alone, and a site's is that within a sphere whose radius is about 0.4 of its atom's shortest bond.", "A label such as Au1 counts that element's sites, in the structure's order.", "The values with spin–orbit coupling rest on a further run, with no atom moved and the spins started along c. All the others leave it out.", "Plain r²SCAN's moments in the antiferromagnetic metals that we tested were about right where the measured ones are large, but 1 to 2 μB too high where those are about 2 μB or less. Plain r²SCAN also gives moments, small or large, to many metals that have no magnetic order."], "caution": "Some of these results are doubtful; see the notes after them.", "values": {"magnetic_order": "antiferromagnetic", "kind_of_order_is_decided_in_this_method": true, "net_moment_μB_per_formula_unit": 0.0, "site_moments_μB": {"Mn": [4.21, -4.21], "Au1": [0.03, -0.03], "Au2": [0.04, -0.04]}, "with_spin_orbit": {"sizes_of_spin_moments_μB": {"Mn": 4.2}}, "without_it_on_the_same_k_points": {"sizes_of_spin_moments_μB": {"Mn": 4.21}}, "list_of_orders": [{"order": "the ground state's order (spins opposed in none of the Mn–Mn pairs at 3.64 Å, none at 5.07 Å and all at 5.95 Å)", "energy_meV_per_magnetic_atom": -26}, {"order": "parallel spins", "energy_meV_per_magnetic_atom": 0}, {"order": "spins opposed in half of the Mn–Mn pairs at 3.64 Å, 1/4 at 5.07 Å and all at 5.95 Å", "energy_meV_per_magnetic_atom": 9.7}, {"order": "spins opposed in none of the Mn–Mn pairs at 3.64 Å, all at 5.07 Å and all at 5.95 Å", "energy_meV_per_magnetic_atom": 13.0}, {"order": "spins opposed in all of the Mn–Mn pairs at 3.64 Å, half at 5.07 Å and none at 5.95 Å", "energy_meV_per_magnetic_atom": 38}]}, "structure": {"cell": {"a": 9.504, "b": 3.647, "c": 5.896, "beta": 107.75}, "sites": [["Mn", "2a", 0, 0, 0], ["Cu", "2c", 0, 0, 0.5], ["Au", "4i", 0.3391, 0, 0.1736], ["Au", "4i", 0.3462, 0, 0.6668]], "relaxed_in": "r²SCAN", "starting_structure": "a calculated one from the Alexandria database"}, "ground_state": {"method": "r²SCAN", "program": "dft", "energy_above_hull_meV_per_atom": 25}, "notes_on_the_results": {"notes": ["By their coarse meshes of k-points, the list's energies can be several meV off.", "Spins are parallel out to 5.09 Å, and opposed in all of the Mn–Mn pairs at 5.90 Å and in all at 6.60 Å. The spins form alternating (001) layers, 5.6 Å apart.", "This is the lowest state found from seven collinear starts. The list's distances and energies, per Mn, are from rougher runs with fewer k-points, on the structure relaxed from parallel spins. With the two compared states relaxed and with the full k-points, this state lies 29 meV per Mn below parallel spins. The list leaves out further states, from +24 up."]}}